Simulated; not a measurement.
{"formula": "SrCoO3", "space_group": "C2/c", "property": "relaxed structure and formation energy", "method": {"name": "r²SCAN+U (U = 2.3 eV on Co)", "program": "dft", "known_error": "On oxides and halides with a U in our tests, it missed measured formation enthalpies by 0.03 eV per atom and volumes by 1% on average. Its competing phases and elements may have used any of our builds. Put on one zero, their energies agreed within 0.13 meV per atom in nine of ten, but about one magnetic run in fifty ended in another state."}, "notes": ["A learned potential took the relaxation's first steps, and DFT finished it. No distortion of lower symmetry was looked for, except any that an order of spins or orbitals brings, so the crystal may be unstable against one.", "The hull is built from a list of measured and predicted phases of these elements, in the same method. Most of those were relaxed by a learned potential and then loosely by DFT, which in a few left the potential's cell as it was.", "The energies of the metals with a U, and of O₂, F₂ and Cl₂, each have a shift that is fitted to measured formation enthalpies.", "A label such as O1 counts that element's sites, in the structure's order.", "The formation energy is relative to fcc Sr (ferromagnetic in r²SCAN, unlike the real metal; the moments lower that metal by about 8 meV per Sr atom), Co's fitted energy and O₂'s fitted energy.", "Its gap is called direct or indirect in the zone of the magnetic cell, which is twice as large as the crystal's primitive cell and folds its bands.", "In our tests on oxides, the gap in r²SCAN with a U missed measured ones by 0.5 eV on average, and was about as often too wide as too narrow.", "r²SCAN+U can choose the wrong magnetic order, or give one to a crystal that really has none."], "caution": "Some of these results are doubtful; see the notes after them.", "structure": {"cell": {"a": 5.441, "b": 9.309, "c": 4.824, "beta": 98.29}, "sites": [["Sr", "4e", 0, 0.3333, 0.25], ["Co", "4a", 0, 0, 0], ["O", "4e", 0, 0.8463, 0.25], ["O", "8f", 0.2304, 0.0764, 0.3001]], "relaxed_in": "r²SCAN+U (U = 2.3 eV on Co)", "before_relaxation": {"source": "a calculated one from the Alexandria database", "space_group": "C2/c", "cell": {"a": 5.493, "b": 9.409, "c": 4.874, "beta": 98.68}, "sites": [["Sr", "4e", 0, 0.3331, 0.25], ["Co", "4a", 0, 0, 0], ["O", "4e", 0, 0.8464, 0.25], ["O", "8f", 0.23, 0.0761, 0.3016]]}}, "values": {"formation_energy_eV_per_atom": -1.939, "energy_above_hull_meV_per_atom": 7, "band_gap_eV": 1.76, "gap_is_direct": false, "least_direct_gap_eV": 1.77, "density_g_per_cm3": 5.34, "volume_Å3_per_atom": 12.09, "magnetic_order": "antiferromagnetic", "kind_of_order_is_decided_in_this_method": true, "net_moment_μB_per_formula_unit": 0.0, "dimensions_of_bonding": 3, "is_polar": false, "nearest_neighbours_Å": {"Co–O": 1.83, "Sr–O": 2.58}, "neighbours": {"Sr": "10 O at 2.58 to 2.93 Å [2 more O at 3.32 Å]", "Co": "6 O (2 at 1.83, 2 at 1.87 and 2 at 1.91 Å) [CoO₆ octahedron, angles 82 to 98°]", "O1": "2 Co at 1.87 Å (80° apart) and 4 Sr (2 at 2.72 and 2 at 2.93 Å)", "O2": "2 Co at 1.83 and 1.91 Å (80° apart) and 3 Sr (1 at 2.58, 1 at 2.69 and 1 at 2.73 Å)"}, "shortest_distances_of_other_pairs_Å": {"Co–Co": 2.41, "Sr–Co": 3.21, "Sr–Sr": 3.71}, "lowest_mixture_of_other_formulas": [{"formula": "Sr6Co5O15", "space_group": "R3", "share_of_atoms": 0.473, "formation_energy_eV_per_atom": -2.112, "structure_is_from": "the Materials Project"}, {"formula": "SrCo3O6", "space_group": "C2", "share_of_atoms": 0.364, "formation_energy_eV_per_atom": -1.619, "structure_is_by_analogy": true}, {"formula": "SrO2", "space_group": "C2/c", "share_of_atoms": 0.164, "formation_energy_eV_per_atom": -2.196, "structure_is_from": "OQMD"}], "energy_above_that_mixture_meV_per_atom": 7}, "measured": ["Measured on SrCoO3 (perovskite, Pm-3m): density 5.605 g/cm³ (from unit-cell volume).", "Measured on SrCoO3 (cubic perovskite, Pm-3m): saturation moment per atom 0.5 μB.", "Measured on SrCoO3 (Pm-3m): volume 11.23 Å³/atom (diffraction)."], "notes_on_the_results": {"notes": ["In a separate calculation of its elastic constants at 0 K, a strain lowered the structure's energy, so it came out mechanically unstable. These values are for it undistorted.", "Through its 10 O, Sr shares faces with 2 Sr and 4 Co, edges with 4 Sr and 2 Co, and corners with 8 Sr and 4 Co. Through its 6 O, Co shares faces with 4 Sr and 2 Co, edges with 2 Sr, and corners with 4 Sr.", "The SrO₂ in the mixture lies 9 meV per atom below a measured form, which is in space group I4/mmm (COD 1010114).", "Another structure of this formula, one built by analogy with a form of BaSr₃Co₄O₁₂, in space group Pnma, lies 4 meV per atom below the crystal, which counts as a tie, and has nearly the same volume.", "Another structure of this formula, a measured one (COD 1551939) in space group Pm-3m, lies 78 meV per atom above the crystal.", "Occupations of the d shells' natural orbitals, out of 1 for each spin, with U = 2.3 eV on Co: Co, majority 1.00 × 2, 0.99, 0.55, 0.53 and minority 1.00, 0.99, 0.49, 0.37, 0.22.", "The electrons with a U may settle in several states, and this is the lowest that a search found in this cell."]}, "run_times": {"relaxation_and_ground_state": ["The learned potential PET-OMat, first guess at the structure, which DFT may not use (10 atoms): 10 s on 4 vCPUs (AMD EPYC).", "r²SCAN+U single point, 20 runs: from 7 s (10 atoms, 80 k-points, light settings) to 25 s (20 atoms, 45 k-points, spin-polarised, light settings) on 4 vCPUs (AMD EPYC), summing to 6.0 min.", "r²SCAN+U single point, 10 runs (spin-polarised): from 8 s (20 atoms, 40 k-points, light settings) to 24 s (20 atoms, 168 k-points) on 16 vCPUs (AMD EPYC), summing to 2.7 min.", "r²SCAN+U search for the lowest filling of the orbitals, 3 runs (spin-polarised, light settings): from 19 s (20 atoms, 12 k-points) to 2.8 min (10 atoms, 3×3×3 k-mesh) on 4 vCPUs (AMD EPYC), summing to 5.1 min.", "r²SCAN+U relaxation, 3 runs (spin-polarised): from 11 s (10 atoms, 80 k-points, 6 steps) to 62 s (20 atoms, 75 k-points, 10 steps) on 16 vCPUs (AMD EPYC), summing to 87 s.", "r²SCAN+U single point with band energies, 2 runs (20 atoms, 168 k-points, spin-polarised): 20 s (bands at 16 k-points) and 40 s (bands at 111 k-points) on 16 vCPUs (AMD EPYC).", "Together these used 2.1 vCPU-hours."]}}